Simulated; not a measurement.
{"material": "amorphous SiO₂/largely crystalline HfO₂ with an oxide layer of 75% Ac and 25% Ga", "family": "dipole layers between amorphous silica and largely crystalline hafnia", "design": {"dopant": "Ac", "codopant": "Ga", "share": 25}, "added_cations_1e14_per_cm2": {"Ac": 5.44, "Ga": 1.81}, "method": "Learned potentials made this structure. NEP89 quenched the two films, and PET-MAD relaxed them, and then, with every mass set to 25 u, melted the middle of the stack at 5000 K, held it at 3200 K for 4.5 ps, cooled it to 1400 K in 9 ps and then to 100 K, and relaxed it. r²SCAN at 500 eV (PAW, Γ point, dipole correction) then relaxed it for up to 12 steps, towards 0.12 eV/Å. Atoms tagged 0 stayed where the potentials put them, and those tagged 2 moved as one body. The undoped stacks' and crystalline oxides' values were calculated beforehand in the DFT code, with the same PAW files. A threshold shift is the vacuum step of a blank, which is the same stack with a layer of HfO₂, less this stack's.", "check_against_measurements": "This method missed its check: for six elements, differences between mean shifts were 0.32 V off, where 0.25 was allowed and predicting no change gives 0.44. That supports a large change's direction, and not its size. The other quantities are unchecked. No measured shift was compared for Ac. No measured shift was compared for Ga.", "limits": "There is no silicon channel, gate metal or fixed charge, and the layer was put at the interface by hand. The potentials have no explicit long-range electrostatics. PET-MAD's energies favour large dipoles more than r²SCAN's do, so it probably exaggerates differences between layers. The slab's free faces can set its gap. The melt's height is fixed by an assumed volume for each oxide, which the added thickness mostly repeats.", "note": "This is one small glass. Its step scatters from glass to glass by 0.6 to 1.2 V, depending on the layer, so only the mean of many is a prediction. A state's shares are as the DFT code divides it among the atoms, and another division would give other shares.", "zero_of_the_shifts": "The blank only adds HfO₂ to HfO₂, which should shift nothing, yet its vacuum step lies 0.26 ± 0.05 V from that of the stack with no layer, for an unknown cause. So the zero of these shifts is unsure by about that much, and those from the blank were mostly more negative than the measured ones.", "threshold_shift_of_all_cells_V": {"mean": -0.491, "standard_error": 0.072, "cells": 126, "mean_from_the_stack_with_no_layer": -0.238}, "r2SCAN": {"vacuum_step_hafnia_less_silica_eV": -1.966, "slab_gap_eV": 3.901, "highest_filled_state_shares": {"O": 0.94, "Si": 0.04, "Hf": 0.0, "Ac": 0.01, "Ga": 0.0}, "lowest_empty_state_shares": {"O": 0.41, "Si": 0.0, "Hf": 0.57, "Ac": 0.01, "Ga": 0.01}, "threshold_shift_V": 0.382, "largest_force_left_eV_per_angstrom": 0.535, "dopants": {"Ac": {"effective_coordination_number": 5.44, "oxygen_bond_angstrom": 2.501, "share_of_its_oxygens_on_Si": 0.56, "share_of_its_oxygens_on_Hf": 0.52}, "Ga": {"effective_coordination_number": 4.8, "oxygen_bond_angstrom": 1.939, "share_of_its_oxygens_on_Si": 0.0, "share_of_its_oxygens_on_Hf": 0.89}}, "Si_O_Si_bridges": 41, "oxygens_on_one_Si": 14, "O_O_bonds": 0}, "structure_from_the_learned_potentials": {"cell_angstrom": [10.5, 10.5, 30.0], "elements": "O O Si O O O O Si O O O Si O O O Si O Si Si O O O O O O O Si O Si Si O O O Si O O Si O Si O Si O O O O Si O O Si O Si O O O O Si O O Si O O Si Si O O Si Si O Si Si O O O Hf O Hf O Hf Hf Hf Hf Hf O O O O O Hf O O O O O O O Hf O Hf O Hf O Hf O O Hf O Hf O Hf O O O Hf O O O O Hf O O O O O Hf O Hf Hf O O O Hf O Hf O O O O Hf O Hf O O O O O Ac O Ac O Ga Ga O Ac Ac O Ac O O O O O Ac O O", "tags": "01110110011110011111010011011001010100000110011000001100011110110000110111122212122222121112121122212221112212111122212212121121121111112222212111111111111111111111", "positions_angstrom": [[8.967, 6.445, 8.479], [9.713, 0.718, 13.61], [2.349, 2.925, 11.714], [5.107, 6.773, 10.014], [9.405, 0.626, 8.365], [4.989, 5.858, 12.514], [9.172, 4.916, 10.611], [9.169, 3.607, 6.61], [5.308, 5.463, 5.651], [9.165, 5.703, 15.341], [8.416, 8.722, 12.946], [4.317, 4.645, 13.368], [4.057, 10.361, 11.829], [7.286, 8.563, 8.242], [1.901, 3.538, 7.892], [10.256, 1.478, 12.305], [7.884, 10.026, 10.669], [2.032, 4.374, 9.239], [9.288, 10.351, 9.815], [2.653, 9.511, 9.908], [4.008, 9.13, 7.731], [3.601, 4.756, 9.485], [6.119, 5.39, 8.084], [0.86, 5.498, 9.152], [1.29, 2.047, 12.59], [7.999, 4.764, 13.192], [3.455, 10.267, 8.727], [3.66, 5.194, 14.747], [2.866, 9.295, 11.502], [6.698, 5.622, 6.532], [3.082, 10.198, 5.57], [10.19, 0.675, 10.887], [2.336, 0.606, 7.903], [7.537, 8.692, 11.615], [7.866, 4.524, 6.185], [9.334, 2.831, 12.197], [9.377, 0.523, 6.738], [7.292, 7.122, 6.176], [1.704, 3.716, 6.289], [3.676, 7.601, 5.436], [1.979, 0.696, 6.308], [3.436, 7.786, 11.792], [5.977, 8.352, 11.964], [3.804, 6.419, 7.616], [4.608, 0.813, 9.25], [8.039, 4.607, 14.838], [6.104, 1.434, 11.532], [8.884, 2.026, 6.286], [8.414, 7.812, 9.153], [9.402, 3.874, 8.195], [4.685, 5.792, 8.807], [0.396, 0.261, 6.16], [1.499, 3.505, 10.49], [2.874, 4.116, 12.694], [2.661, 4.949, 5.726], [9.754, 5.168, 9.1], [0.123, 4.007, 5.928], [0.038, 5.233, 12.855], [1.578, 7.817, 16.254], [5.327, 3.454, 13.595], [7.906, 7.43, 10.635], [7.172, 8.71, 6.608], [9.288, 4.469, 12.164], [3.634, 2.251, 11.12], [8.358, 9.813, 6.24], [4.127, 9.036, 6.115], [3.829, 6.07, 6.033], [2.122, 2.226, 5.732], [4.916, 7.172, 11.572], [4.711, 1.068, 10.902], [5.762, 9.239, 5.942], [9.705, 8.814, 9.406], [7.313, 4.46, 20.947], [5.734, 0.535, 20.338], [2.237, 4.541, 19.01], [3.875, 9.454, 23.029], [0.374, 5.573, 24.509], [2.122, 1.618, 24.133], [3.334, 1.565, 16.677], [7.371, 4.21, 23.039], [5.738, 5.748, 20.416], [2.124, 6.87, 24.137], [9.114, 5.62, 22.558], [7.376, 8.018, 24.564], [9.111, 0.369, 22.546], [0.373, 8.016, 24.56], [3.957, 9.74, 20.626], [0.373, 4.207, 23.035], [9.197, 9.551, 19.012], [0.02, 6.855, 20.249], [1.932, 9.887, 18.819], [5.626, 8.34, 22.749], [7.382, 9.738, 20.903], [2.122, 5.619, 22.554], [3.854, 3.456, 17.122], [9.578, 6.02, 17.244], [7.371, 2.765, 24.562], [7.373, 9.456, 23.03], [9.12, 3.094, 22.746], [9.138, 0.587, 20.403], [9.122, 8.34, 22.746], [0.372, 9.455, 23.031], [7.368, 0.323, 24.504], [0.304, 4.408, 20.803], [3.819, 8.717, 18.759], [0.446, 9.736, 20.965], [9.119, 1.619, 24.132], [5.622, 3.093, 22.748], [0.517, 8.561, 19.33], [5.625, 5.622, 22.556], [0.377, 1.738, 20.444], [2.27, 2.003, 18.654], [8.922, 5.62, 20.514], [1.664, 1.842, 15.716], [3.875, 0.32, 24.502], [2.125, 3.09, 22.743], [0.374, 2.763, 24.555], [0.479, 3.275, 18.87], [5.62, 0.37, 22.544], [3.874, 8.014, 24.56], [5.61, 4.439, 18.865], [2.124, 8.34, 22.745], [4.947, 7.037, 19.058], [5.625, 6.869, 24.142], [5.31, 1.619, 18.518], [3.915, 3.278, 19.233], [5.621, 1.616, 24.132], [9.682, 1.916, 18.135], [3.886, 4.755, 20.876], [0.365, 0.322, 24.502], [2.161, 0.699, 20.392], [3.933, 1.823, 20.673], [1.929, 5.78, 20.498], [0.408, 4.389, 17.112], [0.468, 7.497, 17.493], [7.488, 1.647, 20.057], [7.37, 5.573, 24.52], [9.122, 6.87, 24.142], [3.87, 2.762, 24.562], [3.873, 4.206, 23.036], [2.12, 0.367, 22.55], [1.303, 6.665, 15.163], [3.873, 5.572, 24.511], [2.378, 7.545, 19.744], [9.069, 4.638, 18.745], [10.033, 0.602, 15.972], [3.994, 10.161, 17.292], [7.433, 2.868, 17.785], [0.971, 9.156, 15.576], [7.55, 8.477, 19.214], [5.799, 0.238, 17.092], [7.413, 7.002, 20.427], [6.701, 1.645, 13.744], [0.078, 7.857, 13.268], [7.509, 0.582, 16.536], [1.255, 4.251, 14.808], [8.492, 3.078, 15.224], [8.152, 7.203, 17.929], [3.03, 7.692, 16.976], [6.017, 9.531, 18.731], [6.776, 4.885, 15.818], [4.753, 5.704, 16.758], [1.513, 9.36, 12.328], [5.023, 1.271, 15.598]]}, "structure_after_r2SCAN": {"cell_angstrom": [10.5, 10.5, 30.0], "elements": "O O Si O O O O Si O O O Si O O O Si O Si Si O O O O O O O Si O Si Si O O O Si O O Si O Si O Si O O O O Si O O Si O Si O O O O Si O O Si O O Si Si O O Si Si O Si Si O O O Hf O Hf O Hf Hf Hf Hf Hf O O O O O Hf O O O O O O O Hf O Hf O Hf O Hf O O Hf O Hf O Hf O O O Hf O O O O Hf O O O O O Hf O Hf Hf O O O Hf O Hf O O O O Hf O Hf O O O O O Ac O Ac O Ga Ga O Ac Ac O Ac O O O O O Ac O O", "tags": "01110110011110011111010011011001010100000110011000001100011110110000110111122212122222121112121122212221112212111122212212121121121111112222212111111111111111111111", "positions_angstrom": [[8.967, 6.445, 8.479], [9.93, 0.758, 13.577], [2.532, 2.995, 11.653], [5.067, 6.892, 9.915], [9.405, 0.626, 8.365], [5.186, 5.998, 12.357], [9.203, 4.921, 10.612], [9.169, 3.607, 6.61], [5.308, 5.463, 5.651], [9.367, 6.129, 15.286], [8.36, 8.735, 12.968], [4.496, 4.799, 13.198], [3.95, 10.469, 11.804], [7.286, 8.563, 8.242], [1.901, 3.538, 7.892], [10.489, 1.482, 12.256], [8.001, 10.078, 10.67], [2.042, 4.391, 9.225], [9.383, 10.352, 9.804], [2.645, 9.486, 9.878], [4.008, 9.13, 7.731], [3.609, 4.77, 9.487], [6.119, 5.39, 8.084], [0.86, 5.498, 9.152], [1.525, 2.065, 12.547], [8.236, 4.741, 13.221], [3.455, 10.267, 8.727], [3.904, 5.404, 14.587], [2.833, 9.34, 11.481], [6.698, 5.622, 6.532], [3.082, 10.198, 5.57], [10.335, 0.698, 10.83], [2.336, 0.606, 7.903], [7.558, 8.773, 11.596], [7.866, 4.524, 6.185], [9.576, 2.863, 12.154], [9.377, 0.523, 6.738], [7.292, 7.122, 6.176], [1.704, 3.716, 6.289], [3.676, 7.601, 5.436], [1.979, 0.696, 6.308], [3.459, 7.858, 11.803], [5.96, 8.543, 11.809], [3.804, 6.419, 7.616], [4.608, 0.813, 9.25], [8.514, 4.798, 14.847], [6.182, 1.295, 11.545], [8.884, 2.026, 6.286], [8.414, 7.812, 9.153], [9.402, 3.874, 8.195], [4.685, 5.792, 8.807], [0.396, 0.261, 6.16], [1.571, 3.489, 10.472], [3.032, 4.264, 12.553], [2.661, 4.949, 5.726], [9.754, 5.168, 9.1], [0.123, 4.007, 5.928], [0.208, 5.331, 12.787], [1.995, 8.083, 16.188], [5.471, 3.587, 13.387], [7.918, 7.476, 10.647], [7.172, 8.71, 6.608], [9.492, 4.501, 12.138], [3.854, 2.393, 11.07], [8.358, 9.813, 6.24], [4.127, 9.036, 6.115], [3.829, 6.07, 6.033], [2.122, 2.226, 5.732], [4.945, 7.319, 11.467], [4.764, 1.071, 10.899], [5.762, 9.239, 5.942], [9.73, 8.804, 9.368], [7.88, 4.963, 20.758], [6.269, 0.95, 20.196], [2.757, 4.912, 18.896], [4.418, 9.948, 22.865], [0.916, 6.067, 24.345], [2.665, 2.112, 23.969], [3.802, 1.878, 16.556], [7.913, 4.704, 22.875], [6.246, 6.158, 20.24], [2.666, 7.364, 23.973], [9.656, 6.115, 22.394], [7.918, 8.512, 24.4], [9.654, 0.864, 22.382], [0.916, 8.51, 24.396], [4.501, 10.14, 20.468], [0.915, 4.701, 22.871], [9.748, 9.98, 18.852], [0.631, 7.35, 20.412], [2.441, 10.24, 18.686], [6.169, 8.834, 22.585], [7.954, 10.188, 20.747], [2.665, 6.114, 22.39], [4.313, 3.764, 16.986], [10.299, 6.272, 17.051], [7.913, 3.259, 24.398], [7.915, 9.95, 22.866], [9.662, 3.588, 22.582], [9.723, 1.108, 20.172], [9.665, 8.834, 22.582], [0.914, 9.949, 22.867], [7.91, 0.817, 24.34], [0.845, 4.87, 20.679], [4.344, 9.059, 18.609], [0.97, 10.232, 20.815], [9.661, 2.114, 23.968], [6.164, 3.588, 22.584], [1.02, 8.94, 19.263], [6.167, 6.116, 22.392], [1.003, 2.218, 20.439], [2.796, 2.345, 18.536], [9.412, 6.219, 20.245], [2.108, 2.077, 15.636], [4.417, 0.814, 24.338], [2.667, 3.585, 22.579], [0.916, 3.258, 24.391], [0.992, 3.671, 18.877], [6.163, 0.865, 22.38], [4.416, 8.509, 24.396], [6.101, 4.807, 18.712], [2.666, 8.835, 22.581], [5.481, 7.392, 18.812], [6.167, 7.363, 23.978], [5.821, 1.985, 18.401], [4.428, 3.651, 19.088], [6.164, 2.11, 23.968], [10.158, 2.188, 18.309], [4.42, 5.178, 20.737], [0.908, 0.817, 24.338], [2.71, 1.085, 20.235], [4.465, 2.24, 20.559], [2.466, 6.194, 20.366], [0.966, 4.64, 17.018], [1.074, 7.779, 17.554], [7.974, 2.094, 20.02], [7.912, 6.068, 24.356], [9.664, 7.365, 23.978], [4.412, 3.257, 24.398], [4.416, 4.701, 22.872], [2.663, 0.862, 22.386], [1.445, 6.811, 15.343], [4.416, 6.067, 24.347], [2.937, 7.937, 19.614], [9.722, 4.966, 18.652], [10.425, 0.899, 15.961], [4.51, 10.491, 17.19], [7.945, 3.266, 17.77], [1.275, 9.348, 15.498], [8.112, 8.927, 19.224], [6.293, 0.605, 16.975], [7.802, 7.506, 20.447], [7.056, 1.964, 13.571], [0.068, 7.974, 13.361], [7.998, 0.994, 16.488], [1.577, 4.351, 14.681], [9.358, 3.475, 15.267], [9.068, 7.408, 18.327], [3.518, 8.012, 16.737], [6.576, 9.9, 18.597], [7.191, 4.824, 15.764], [5.157, 5.973, 16.523], [1.472, 9.417, 12.282], [5.483, 1.567, 15.484]]}, "run_times": ["melt and quench of 2 cells with the learned potential PET-MAD, 64 runs (164 atoms): 3,773 to 7,438 s each on 4 vCPUs (AMD EPYC).", "r²SCAN relaxation, 128 runs (164 atoms): 340 to 8,489 s each on 16 vCPUs (AMD EPYC, Intel Xeon).", "HSE06 single point, 4 runs (164 atoms): 819 to 1,460 s each on 16 vCPUs (AMD EPYC)."]}